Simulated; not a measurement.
{"formula": "Mg2(PO4)Cl", "space_group": "Pna2_1", "property": "second-order optical susceptibility", "method": {"name": "r²SCAN perturbation theory to third order, for the electrons at low frequency with the ions held", "program": "The DFT code for the response for the crystal's structure, with our own scripts for the figures over directions", "known_error": "In our tests on 17 crystals with gaps over 1.5 eV in r²SCAN, a main entry was typically 15% from the one measured with infrared light and at worst 3 times it, in NaNO₂, and small entries were far rougher."}, "notes": ["The response has local fields but no excitons, and keeps r²SCAN's own gap, which is about 6.0 eV on its k-mesh, though a mesh can miss the band edges.", "d is half of χ⁽²⁾, in Voigt's notation with x, y and z along a, b and c. Symmetry, and Kleinman's at low frequency, gives the entries that aren't listed, and all change sign in the inverted crystal.", "A powder's d is Kurtz and Perry's root mean square over orientations, which ignores phase matching. The largest d is a size, without its sign.", "Miller's ratio is the powder's d over the cube of the mean linear susceptibility.", "The remaining notes are on the crystal's structure and ground state.", "The gap in r²SCAN is typically 20 to 30% too narrow, by our tests."], "values": {"powder_d_pm_per_V": 0.18, "largest_d_with_pump_and_harmonic_polarised_alike_pm_per_V": 0.28, "light_polarised_for_that_d": "at θ = 55° from z and φ = 90° from x", "d_pm_per_V": {"d32": 0.25, "d31": -0.17, "d33": -0.01}, "refractive_indices_for_light_polarised": {"along a": 1.62, "along b": 1.634, "along c": 1.623}, "miller_ratio_pm_per_V": 0.04}, "structure": {"cell": {"a": 10.961, "b": 7.913, "c": 4.812}, "sites": [["Mg", "4a", 0.1213, 0.0978, 0], ["Mg", "4a", 0.1276, 0.6644, 0.007], ["P", "4a", 0.167, 0.88, 0.4516], ["O", "4a", 0.0425, 0.8781, 0.2945], ["O", "4a", 0.1521, 0.8808, 0.7679], ["O", "4a", 0.2305, 0.0405, 0.3457], ["O", "4a", 0.2335, 0.7215, 0.3465], ["Cl", "4a", 0.0623, 0.3775, 0.2544]], "relaxed_in": "r²SCAN", "starting_structure": "a calculated one from the Materials Project"}, "ground_state": {"method": "r²SCAN", "program": "dft", "energy_above_hull_meV_per_atom": 3, "magnetic_order": "none"}, "notes_on_the_results": {"notes": ["The structure was relaxed with older ones."]}, "run_times": {"this_property": ["r²SCAN DFPT Raman tensors and χ⁽²⁾ with their ground state (32 atoms, 16 k-points, further k-points of its own for the field's response): 4.3 min on 16 vCPUs (Intel Xeon)."]}}